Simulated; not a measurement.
{"formula": "CsAuSe2S", "space_group": "C2/c", "property": "electric field gradients and quadrupole couplings", "method": {"name": "r²SCAN+rVV10", "program": "dft", "known_error": "These runs use's own PAW data, which differ from the ground state's."}, "notes": ["The gradients are for atoms at rest. Vzz is the tensor's principal value of largest size. A coupling is the size of eQVzz/h, for the isotope's tabulated quadrupole moment Q (Stone, IAEA, INDC(NDS)-0833, 2021).", "Spin–orbit coupling is left out, which can move the gradients at and beside Au. In our tests it moved some heavy elements' by next to nothing, and Bi's in Bi₂Se₃ by over half.", "The remaining notes are on the crystal's structure and ground state.", "The gap in r²SCAN+rVV10 is typically 20 to 30% too narrow, by our tests."], "structure": {"cell": {"a": 6.369, "b": 13.63, "c": 7.556, "beta": 113.27}, "sites": [["Cs", "4e", 0, 0.1563, 0.25], ["Au", "4e", 0, 0.4265, 0.25], ["Se", "8f", 0.2219, 0.412, 0.0553], ["S", "4e", 0, 0.8114, 0.25]], "relaxed_in": "r²SCAN+rVV10", "starting_structure": "a calculated one, made by putting other elements into a structure from the Materials Project or the Crystallography Open Database and relaxing it with the learned potential PET-OMat"}, "values": {"sites": {"Cs": {"Vzz_1e21_V_per_m2": 3.53, "asymmetry": 0.04, "isotope": "133Cs", "quadrupole_coupling_size_MHz": 0.293, "highest_NQR_line_MHz": 0.063}, "Au": {"Vzz_1e21_V_per_m2": -48.6, "asymmetry": 0.07, "Vzz_axis": "towards a neighbouring Se", "isotope": "197Au", "quadrupole_coupling_size_MHz": 642, "highest_NQR_line_MHz": 321}, "Se": {"Vzz_1e21_V_per_m2": 51.9, "asymmetry": 0.69}, "S": {"Vzz_1e21_V_per_m2": -26.2, "asymmetry": 0.44, "isotope": "33S", "quadrupole_coupling_size_MHz": 44.0, "highest_NQR_line_MHz": 22.7}}}, "ground_state": {"method": "r²SCAN+rVV10", "program": "dft", "energy_above_hull_meV_per_atom": 30, "magnetic_order": "none"}, "notes_on_the_results": {"notes": ["By Löwdin's projections in the DFT code, Au's d orbitals hold 9.65 electrons, and dxy + dx²−y² − (dxz + dyz)/2 − dz² is +0.22, with z along the axis of Vzz. These counts move charge from anions to cations, so they compare only between sites with like neighbours, and to about 0.03 electron. A positive imbalance makes Vzz more positive, but uneven p orbitals, which aren't counted, often outweigh it.", "The gradient at Au is less sure than the known error says. Those of linear gold(I) were 11 to 38% too small, and those of square-planar gold(III) up to 1.9 mm/s off, most of all where the measured one is near zero."]}, "run_times": {"this_property": ["r²SCAN+rVV10 single point with electric field gradients (10 atoms, 180 k-points): 44 s on 4 vCPUs (Intel Xeon).", "r²SCAN+rVV10 single point (10 atoms, 180 k-points): 8 s on 16 vCPUs (AMD EPYC).", "Together these used 5.1 vCPU-minutes."]}}